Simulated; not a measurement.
{"formula": "K3YF6", "space_group": "P2_1/c", "property": "cell", "units": {"volume": "Å³ per atom", "a": "Å", "b": "Å", "c": "Å", "β": "degrees"}, "notes": ["A calculated cell leaves out zero-point and thermal expansion, unless its method names them.", "The starting structure is a calculated one from the Materials Project, with 20 atoms in the primitive cell.", "A method without structure_from relaxed the crystal itself. Its time sums all of its runs on this crystal, with any search of magnetic orders. A method with structure_from starts from that ground state, whose runs its time leaves out, and so does one with relaxed_again_from, which then relaxes the crystal by its own method. Runs on elements and free atoms, which many crystals share, are mostly left out too. Machines differ, so like runs' times can differ severalfold. K-points are counted before symmetry."], "calculated": {"the local density approximation": [{"method": "LDA", "program": "our DFT code", "values": {"volume": 17.02, "a": 6.127, "b": 6.409, "c": 10.447, "β": 123.92}, "vCPU_hours": 0.098, "longest_run": "Our DFT code, LDA single point (20 atoms, 120 k-points): 18 s on 4 vCPUs (AMD EPYC)"}], "GGAs": [{"method": "BLYP", "program": "our DFT code", "values": {"volume": 19.98, "a": 6.453, "b": 6.687, "c": 11.211, "β": 124.31}, "vCPU_hours": 0.08, "longest_run": "Our DFT code, BLYP single point (20 atoms, 96 k-points): 12 s on 4 vCPUs (AMD EPYC)"}, {"method": "PBE", "program": "our DFT code", "values": {"volume": 19.5, "a": 6.401, "b": 6.644, "c": 11.113, "β": 124.39}, "vCPU_hours": 0.079, "longest_run": "Our DFT code, PBE single point with band energies (20 atoms, 24 k-points, bands at 25 k-points): 15 s on 4 vCPUs (AMD EPYC)"}, {"method": "PBEsol", "program": "our DFT code", "values": {"volume": 18.42, "a": 6.283, "b": 6.538, "c": 10.853, "β": 124.26}, "vCPU_hours": 0.084, "longest_run": "Our DFT code, PBEsol single point with band energies (20 atoms, 24 k-points, bands at 39 k-points): 15 s on 4 vCPUs (AMD EPYC)"}, {"method": "revPBE", "program": "our DFT code", "values": {"volume": 20.81, "a": 6.54, "b": 6.761, "c": 11.419, "β": 124.47}, "vCPU_hours": 0.08, "longest_run": "Our DFT code, revPBE single point (20 atoms, 96 k-points): 13 s on 4 vCPUs (AMD EPYC)"}, {"method": "RPBE", "program": "our DFT code", "values": {"volume": 21.04, "a": 6.564, "b": 6.785, "c": 11.461, "β": 124.5}, "vCPU_hours": 0.098, "longest_run": "Our DFT code, RPBE single point (20 atoms, 96 k-points): 13 s on 4 vCPUs (AMD EPYC)"}], "GGAs with dispersion forces": [{"method": "BEEF-vdW", "program": "VASP 6.6.1", "values": {"volume": 20.03, "a": 6.458, "b": 6.716, "c": 11.194, "β": 124.4}}, {"method": "optB86b-vdW", "program": "VASP 6.6.1", "values": {"volume": 18.54, "a": 6.287, "b": 6.586, "c": 10.817, "β": 124.15}}, {"method": "PBE+D3", "program": "our DFT code", "values": {"volume": 18.83, "a": 6.33, "b": 6.59, "c": 10.94, "β": 124.39}, "vCPU_hours": 0.088, "longest_run": "Our DFT code, PBE+D3 single point with band energies (20 atoms, 24 k-points, bands at 39 k-points): 14 s on 4 vCPUs (AMD EPYC)"}, {"method": "rev-vdW-DF2", "program": "VASP 6.6.1", "values": {"volume": 18.65, "a": 6.302, "b": 6.589, "c": 10.855, "β": 124.18}}, {"method": "revPBE+D3", "program": "our DFT code", "values": {"volume": 19.48, "a": 6.403, "b": 6.653, "c": 11.104, "β": 124.54}, "vCPU_hours": 0.093, "longest_run": "Our DFT code, revPBE+D3 single point (20 atoms, 96 k-points): 12 s on 4 vCPUs (AMD EPYC)"}, {"method": "rVV10", "program": "VASP 6.6.1", "values": {"volume": 18.53, "a": 6.296, "b": 6.583, "c": 10.8, "β": 124.11}}, {"method": "vdW-DF-cx", "program": "VASP 6.6.1", "values": {"volume": 18.86, "a": 6.319, "b": 6.604, "c": 10.944, "β": 124.34}}, {"method": "vdW-DF2", "program": "VASP 6.6.1", "values": {"volume": 19.34, "a": 6.387, "b": 6.668, "c": 10.98, "β": 124.21}}, {"method": "vdW-DF3-opt2", "program": "VASP 6.6.1", "values": {"volume": 18.39, "a": 6.273, "b": 6.566, "c": 10.782, "β": 124.1}}], "meta-GGAs": [{"method": "LAK", "program": "VASP 6.6.1", "values": {"volume": 18.12, "a": 6.258, "b": 6.552, "c": 10.648, "β": 123.87}}, {"method": "MS2", "program": "VASP 6.6.1", "values": {"volume": 18.62, "a": 6.305, "b": 6.571, "c": 10.875, "β": 124.25}}, {"method": "revTPSS", "program": "VASP 6.6.1", "values": {"volume": 19.26, "a": 6.368, "b": 6.622, "c": 11.064, "β": 124.37}}, {"method": "r²SCAN", "program": "our DFT code", "values": {"volume": 18.48, "a": 6.291, "b": 6.57, "c": 10.805, "β": 124.17}, "vCPU_hours": 0.12, "longest_run": "Our DFT code, r²SCAN single point (20 atoms, 24 k-points, spin-polarised): 13 s on 4 vCPUs (AMD EPYC)"}, {"method": "r²SCAN+D3", "program": "our DFT code", "values": {"volume": 18.19, "a": 6.259, "b": 6.545, "c": 10.73, "β": 124.13}, "vCPU_hours": 0.12, "longest_run": "Our DFT code, r²SCAN+D3 single point (20 atoms, 24 k-points, spin-polarised): 14 s on 4 vCPUs (AMD EPYC)"}, {"method": "r²SCAN+D4", "program": "our DFT code", "values": {"volume": 18.34, "a": 6.278, "b": 6.554, "c": 10.775, "β": 124.16}, "vCPU_hours": 0.2, "longest_run": "Our DFT code, r²SCAN+D4 relaxation (20 atoms, 24 k-points, 4 steps): 24 s on 16 vCPUs (Intel Xeon)"}, {"method": "r²SCAN+rVV10", "program": "our DFT code", "values": {"volume": 18.09, "a": 6.244, "b": 6.542, "c": 10.684, "β": 124.03}, "vCPU_hours": 0.18, "longest_run": "Our DFT code, r²SCAN+rVV10 single point (20 atoms, 120 k-points): 10 s on 16 vCPUs (AMD EPYC)"}, {"method": "SCAN", "program": "VASP 6.6.1", "values": {"volume": 18.18, "a": 6.26, "b": 6.542, "c": 10.717, "β": 124.08}}], "hybrid functionals": [{"method": "B3LYP", "program": "our DFT code", "values": {"volume": 19.32, "a": 6.383, "b": 6.621, "c": 11.067, "β": 124.3}, "vCPU_hours": 0.42, "longest_run": "Our DFT code, B3LYP relaxation (20 atoms, 8 k-points, 5 steps): 41 s on 16 vCPUs (AMD EPYC)"}, {"method": "HSE06", "program": "our DFT code", "values": {"volume": 19.01, "a": 6.35, "b": 6.591, "c": 11.002, "β": 124.34}, "vCPU_hours": 0.36, "longest_run": "Our DFT code, HSE06 relaxation (20 atoms, 8 k-points, 5 steps): 26 s on 16 vCPUs (AMD EPYC)"}, {"method": "HSE06+D3", "program": "our DFT code", "values": {"volume": 18.14, "a": 6.252, "b": 6.521, "c": 10.767, "β": 124.27}, "vCPU_hours": 0.35, "longest_run": "Our DFT code, HSE06+D3 relaxation (20 atoms, 8 k-points, 4 steps): 19 s on 16 vCPUs (AMD EPYC)"}, {"method": "HSEsol", "program": "our DFT code", "values": {"volume": 18.19, "a": 6.259, "b": 6.514, "c": 10.795, "β": 124.24}, "vCPU_hours": 0.94, "longest_run": "Our DFT code, HSEsol relaxation (20 atoms, 8 k-points, 4 steps): 1.7 min on 16 vCPUs (Intel Xeon)"}, {"method": "PBE0", "program": "our DFT code", "values": {"volume": 18.99, "a": 6.347, "b": 6.589, "c": 10.999, "β": 124.34}, "vCPU_hours": 0.35, "longest_run": "Our DFT code, PBE0 relaxation (20 atoms, 8 k-points, 5 steps): 26 s on 16 vCPUs (AMD EPYC)"}, {"method": "r²SCAN0", "program": "our DFT code", "values": {"volume": 18.33, "a": 6.274, "b": 6.543, "c": 10.797, "β": 124.2}, "vCPU_hours": 0.35, "longest_run": "Our DFT code, r²SCAN0 single point with band energies (20 atoms, 18 k-points, bands at 3 k-points): 23 s on 16 vCPUs (AMD EPYC)"}, {"method": "r²SCANh", "program": "our DFT code", "values": {"volume": 18.43, "a": 6.285, "b": 6.558, "c": 10.807, "β": 124.18}, "vCPU_hours": 0.3, "longest_run": "Our DFT code, r²SCANh relaxation (20 atoms, 8 k-points, 4 steps): 17 s on 16 vCPUs (AMD EPYC)"}]}, "without_a_value": [{"methods": ["AM05 in VASP"], "why": "Our set-up doesn't run it."}, {"methods": ["optB88-vdW in VASP"], "why": "Our set-up doesn't run it."}, {"methods": ["r²SCAN-L in VASP"], "why": "Our set-up doesn't run it."}, {"methods": ["OFR2 in VASP"], "why": "Our set-up doesn't run it."}]}